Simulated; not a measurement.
{"formula": "Ca2Pt6B", "space_group": "Fm-3m", "property": "optical response and colour of a metal", "method": {"name": "r²SCAN", "program": "dft", "known_error": "In our tests on 21 metals, its reflectance near 633 nm missed the measured one by 4 percentage points in the median, but by 19 to 28 in copper, TiN and AuAl₂, and in an earlier test by 38 in VN."}, "notes": ["The spectrum is that of independent particles, without local fields or spin–orbit coupling. The free electrons' damping isn't calculated, but taken as 0.1 eV. The transitions between bands are smeared by 0.1 eV, and their lifetimes, which would smooth peaks and dips, are left out.", "A reflectance is a flat surface's at normal incidence, and the colour is that of its mirror reflection in daylight. They and ε are means over polarisations. The film is free-standing and has that mean ε, and the sunlight is AM1.5G. The sphere is far smaller than the wavelength, and a value for a range is a mean over photon energy.", "The lowest plasmon is taken as the first energy at which ε₁ rises through zero with an ε₂ under 2, or under 5 if that zero is sharp. The strongest peak of energy loss can lie far higher. Over 8 eV ε₁ often grazes zero, so the plasmon can be many eV wide, and another zero could have counted. Its energy hasn't been tested against measurement."], "structure": {"cell": {"a": 8.307}, "sites": [["Ca", "8c", 0.25, 0.25, 0.25], ["Pt", "24e", 0.2573, 0, 0], ["B", "4a", 0, 0, 0]], "relaxed_in": "r²SCAN", "starting_structure": "a calculated one from the Alexandria database"}, "values": {"unscreened_plasma_energy_of_free_electrons_eV": 4.11, "lowest_plasmon_eV": 13.61, "interband_onset_eV": null, "reflectance_percent": {"450 nm": 57, "550 nm": 58, "633 nm": 63, "650 nm": 63}, "permittivity_at_633_nm": {"ε1": -5.2, "ε2": 30}, "interband_ε2": {"0.5 eV": 33, "0.75 eV": 16, "1 eV": 19, "1.25 eV": 25, "1.5 eV": 39, "2 eV": 29, "3 eV": 14, "5 eV": 5.7}, "plasmonic_quality_−ε1/ε2_at_633_nm": 0.17, "colour_CIELAB": {"L*": 81, "a*": 4, "b*": 3, "C*": 5}, "sunlight_absorbed_by_an_opaque_piece_percent": 41, "daylight_through_a_10_nm_film_percent": 20, "absorption_of_a_small_sphere_in_water_um2_per_um3": {"400 to 700 nm": 14, "700 to 1350 nm": 3.5}, "mean_interband_ε2_from_800_to_2500_nm": 24}, "ground_state": {"method": "r²SCAN", "program": "dft", "energy_above_hull_meV_per_atom": 22, "magnetic_order": "none"}, "notes_on_the_results": {"notes": ["The mean ε₁ first rises through zero at 0.79 eV, but with an ε₂ of 20 that is too damped to count as a plasmon. The lowest zero that is sharp, or has little loss, is the plasmon at 13.61 eV.", "Up to 8 eV, the mean ε₂ of the transitions between bands has a local peak of 41 at 1.6 eV. It is already over 1 at 0.3 eV, the lowest energy that is looked at, so no onset is given. A clear window, in which it stays under 1 just above the plasmon, is looked for only where the plasmon lies under 5 eV.", "The absorption of a small sphere of it in water has no strong, clear peak between 0.5 and 5 eV, but rises to 63 μm² per μm³ by 5 eV. The sphere's plasmon needs ε₁ near −3.5 and a small ε₂."]}, "run_times": {"this_property": ["r²SCAN single point with independent-particle optics (9 atoms, 432 k-points, 84 empty bands, k·p interpolation between the k-points): 4.0 min on 4 vCPUs (AMD EPYC)."]}}